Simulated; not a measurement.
{"formula": "Ca3BN3", "space_group": "P4/mmm", "property": "vacancy", "of": {"defect": "B vacancy", "charge": 0}, "method": {"name": "r²SCAN supercell, relaxed in a fixed cell", "program": "dft", "known_error": "In 25 pure metals the vacancy's energy was 0.3 eV from the measured one on average and up to 1.1 eV off, and five vacancies other than O's in compounds with a gap were 0.2 to 1.1 eV too low; no alloy or metallic compound was checked, and of magnetic compounds only two oxides, whose O vacancies were 0.3 and 0.9 eV too high."}, "notes": ["Only the neutral defect was calculated, though in a crystal with a gap a charged one may cost less."], "values": {"formation_energy_with_its_atom_put_in_its_element_eV": null, "element_as": null, "change_of_net_moment_muB": null}, "structure": {"cell": {"a": 3.548, "c": 8.108}, "sites": [["Ca", "1a", 0, 0, 0], ["Ca", "2h", 0.5, 0.5, 0.2771], ["B", "1b", 0, 0, 0.5], ["N", "1c", 0.5, 0.5, 0], ["N", "2g", 0, 0, 0.334]], "relaxed_in": "r²SCAN", "starting_structure": "a measured one from the Crystallography Open Database"}, "ground_state": {"method": "r²SCAN", "program": "dft", "energy_above_hull_meV_per_atom": 0, "magnetic_order": "none"}, "notes_on_the_results": {"notes": ["Its energy isn't settled. The electrons or holes that it frees crowd the bands of so small a supercell, which can make its energy far too high. In a supercell of 70 atoms that repeats every 11.2 Å, the calculation gave 5.33 eV for the vacancy, against α-rhombohedral B (space group R-3m). That is after 1.37 eV was taken off, by an estimate, for electrons or holes that crowd the bands. A lone vacancy's energy in this crystal may be very different, so nothing here counts as a value. A learned potential (PET-OMat) gave DFT its first guess. A further starting structure for DFT had a new bond between two of the vacancy's anions. That gave no clearly lower form.", "The remaining notes are on the crystal's structure and ground state.", "At its size, the gap in r²SCAN is typically 20 to 40% too narrow, by our tests, and can be under half the real one."]}, "run_times": {"this_property": ["The learned potential PET-OMat, relaxations of a supercell with a vacancy (69 atoms, 1 defect position): 98 s on 16 vCPUs (AMD EPYC).", "r²SCAN relaxation in a fixed cell, 7 runs (2×2×2 k-mesh): from 16 s (70 atoms, 4 steps) to 75 s (69 atoms, spin-polarised, 8 steps) on 16 vCPUs (AMD EPYC), summing to 4.5 min.", "r²SCAN single point, 9 runs (69 atoms): from 15 s (2×2×2 k-mesh, spin-polarised) to 4.9 min (4×4×4 k-mesh, spin-polarised) on 16 vCPUs (AMD EPYC), summing to 8.5 min.", "r²SCAN single point, 2 runs (7 atoms): 3 s (80 k-points) and 6 s (640 k-points) on 4 vCPUs.", "Together these used 3.9 vCPU-hours.", "Its runs, timed or not, include those on the perfect crystal, but not any shared ones behind its element's energy."]}}